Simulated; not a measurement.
{"formula": "Rb2Pd3Se4", "space_group": "Fddd", "property": "point defect", "of": {"defect": "interstitial Se"}, "method": {"name": "r²SCAN+rVV10 supercell at one k-point, searched from several starting structures in PBEsol, corrected for its size, and set against HSE06's band edges", "program": "VASP 6.6.1, with our DFT code for the band edges and the permittivity, and pydefect 0.10.1 for the correction"}, "notes": ["Charges from 0 to −2 were calculated, in a supercell of 54 atoms whose images lie 11.0 Å apart. There, at one mean-value k-point, away from Γ, VASP relaxed nine defect structures with PBEsol, and then, with r²SCAN+rVV10, the best at each charge that the defect held. A relaxation stops, often at its first step in the second functional, once it is predicted to gain under 4 meV more in the first or 8 meV in the second, and that gain is counted. One that runs out of steps may have up to 50 meV left. The size correction (after Kumagai and Oba) uses a static permittivity of 8.7 to 10.7 by axis."], "caution": "Some of these results are doubtful; see the notes after them.", "structure": {"origin_choice": 2, "cell": {"a": 6.36, "b": 11.051, "c": 26.861}, "sites": [["Rb", "16g", 0.125, 0.125, 0.5502], ["Pd", "8a", 0.125, 0.125, 0.125], ["Pd", "16g", 0.125, 0.125, 0.3746], ["Se", "32h", 0.1217, 0.2914, 0.0637]], "relaxed_in": "r²SCAN+rVV10", "starting_structure": "a calculated one from the Materials Project"}, "values": {"host_band_gap_eV": 1.63, "stable_charges": [0], "further_charges_may_be_stable": true, "transition_levels": [], "formation_energy_with_fermi_level_at_valence_band_top_eV": {"0": 1.39, "-1": 3.07, "-2": 5.14}, "formation_energy_with_fermi_level_in_mid_gap_eV": 1.39, "growth_for_these_energies": {"favours_the_defect": "most", "chemical_potentials_from_elements_at_0_K_eV": {"Se": -0.09}, "in_equilibrium_with": ["solid PdSe₂ (structure by analogy)", "solid Rb₂Se₃ from the Materials Project"]}, "opposite_growth": {"chemical_potentials_from_elements_at_0_K_eV": {"Se": -1.04}, "in_equilibrium_with": ["elemental Pd", "solid Rb₂PdSe₂ from the Materials Project"], "adds_to_formation_energy_eV": 0.96}}, "ground_state": {"method": "r²SCAN+rVV10", "program": "our DFT code", "energy_above_hull_meV_per_atom": 0, "magnetic_order": "none"}, "notes_on_the_results": {"notes": ["Aligned by the mean electrostatic potential, HSE06's valence-band top lies 0.32 eV below r²SCAN+rVV10's, and its conduction-band bottom 0.27 eV above r²SCAN+rVV10's, whose gap is 1.04 eV with the supercell's settings. Unless it is said below, a deep level stays put while those edges move, so its depth changes by that edge's shift.", "The defect is neutral at every Fermi level, with no level in the gap. No negative state was found to be stable in the gap (though the crossing (0/−1) lies only 0.06 eV inside the conduction band).", "At a charge of 0, it has 2 Se at 2.35 to 2.75 Å and 1 Pd at 2.44 Å, and one Se atom has moved 0.8 Å away from it.", "At a charge of −2 it or the atoms near it can rearrange, but the best such structure that was found misses being stable by 0.49 eV where it comes nearest: it has 4 Se at 2.59 to 3.12 Å.", "From its element at 0 K, whatever else that would form, it costs 0.08 eV less.", "No run was made at a positive charge, since the search stops where PBEsol shows no level of the defect's own for more holes, so such a state isn't ruled out.", "At a charge of −1, where it isn't stable, the last carriers may be the band's own, which only so small a cell holds near the defect. Only its likeliest places were calculated, so a lower one may have been missed. Only the nearest neighbours are listed, so longer bonds may be left out.", "The remaining notes are on the crystal's structure and ground state.", "At its size, the gap in r²SCAN+rVV10 is typically 20 to 40% too narrow, by our tests, and can be under half the real one."], "on_the_method": {"known_error": "This sort of defect wasn't checked systematically, but donors' levels deeper than 0.1 eV were 0.4 eV from measured ones on average, and anion vacancies' 0.6 eV; formation energies were 0.5 eV off for Schottky and Frenkel pairs, nearly all in halides, and a like calculation of neutral oxygen vacancies was 0.8 eV off."}}, "run_times": {"this_property": ["Our DFT code, r²SCAN single point, 2 runs (18 atoms): 17 s (20 k-points) and 32 s (96 k-points) on 4 vCPUs (AMD EPYC).", "Our DFT code, r²SCAN single point with band energies, 3 runs (18 atoms, 20 k-points): from 12 s (bands at 34 k-points) to 15 s (bands at 43 k-points) on 16 vCPUs (AMD EPYC), summing to 40 s.", "Our DFT code, HSE06 single point with band energies (18 atoms, 50 k-points, bands at 4 k-points): 5.9 min on 32 vCPUs (AMD EPYC).", "Our DFT code, r²SCAN single point with band energies (18 atoms, 75 k-points, bands at 4 k-points): 14 s on 4 vCPUs (AMD EPYC).", "Our DFT code, r²SCAN DFPT Γ-point phonons, permittivity and Born charges with their ground state (18 atoms, 75 k-points, further k-points of its own for the field's response): 2.0 min on 16 vCPUs (AMD EPYC).", "pydefect, finite-size charge corrections, 6 runs: 2 to 3 s each on 4 vCPUs (AMD EPYC), summing to 14 s.", "Its runs, timed or not, include those on the perfect crystal, and any on an element, but not those behind its hull of competing phases."]}}